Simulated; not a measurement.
{"formula": "Ba3SrF8", "space_group": "I4/mmm", "property": "elastic stiffness", "method": {"name": "r²SCAN, from the stresses under strains of about 1% with the atoms relaxed, at 0 K", "program": "dft", "known_error": "In our tests of r²SCAN on semiconductors and insulators without moments, the bulk modulus was typically 6% from the measured one (167 crystals), and the shear modulus 4%, mostly too high (57)."}, "notes": ["The constants are the independent ones, in Voigt's notation, with x along a and y in the plane of a and b.", "The first three moduli are a polycrystal's, as Hill's means of Reuss's and Voigt's bounds, and they give the sound speeds and the Debye temperature. The hydrostatic bulk modulus is a single crystal's, in the limit of zero pressure. The minimum conductivity is Cahill's estimate of what vibrations alone would carry in the same solid fully disordered, at high temperature, and isn't the crystal's.", "An elastically stable crystal can still have unstable vibrations.", "The remaining notes are on the crystal's structure and ground state.", "The gap of a halide in r²SCAN is typically 25 to 35% too narrow, by our tests."], "structure": {"cell": {"a": 6.097, "c": 12.177}, "sites": [["Ba", "2a", 0, 0, 0], ["Ba", "4d", 0, 0.5, 0.25], ["Sr", "2b", 0, 0, 0.5], ["F", "16m", 0.2416, 0.2416, 0.3788]], "relaxed_in": "r²SCAN", "starting_structure": "a calculated one, made by putting other elements into a structure from the Materials Project or the Crystallography Open Database and relaxing it with the learned potential PET-OMat"}, "values": {"bulk_modulus_GPa": 63.9, "shear_modulus_GPa": 27.4, "young_modulus_GPa": 72.0, "poisson_ratio": 0.31, "elastically_stable": true, "elastic_constants_GPa": {"C11": 101, "C12": 45.8, "C13": 45.3, "C33": 101, "C44": 27.3, "C66": 27.3}, "density_g_per_cm3": 4.78, "hydrostatic_bulk_modulus_GPa": 63.9, "bulk_modulus_bounds_GPa": [63.9, 63.9], "shear_modulus_bounds_GPa": [27.4, 27.4], "universal_anisotropy_index": 0.0, "bulk_over_shear_modulus": 2.33, "young_moduli_along_x_y_z_GPa": [72.4, 72.4, 72.6], "linear_compressibilities_along_x_y_z_per_TPa": [5.2, 5.2, 5.26], "longitudinal_sound_speed_km_per_s": 4.58, "transverse_sound_speed_km_per_s": 2.4, "mean_sound_speed_km_per_s": 2.68, "debye_temperature_K": 300, "minimum_lattice_thermal_conductivity_W_per_m_K": 0.74}, "ground_state": {"method": "r²SCAN", "program": "dft", "energy_above_hull_meV_per_atom": 10, "magnetic_order": "none"}, "run_times": {"this_property": ["r²SCAN relaxation in a fixed cell for the elastic constants, 2 runs (12 atoms, 75 k-points, 3 steps): 10 s each on 16 vCPUs (AMD EPYC).", "r²SCAN relaxation in a fixed cell for the elastic constants, 2 runs (12 atoms, 75 k-points, 3 steps): 18 s each on 4 vCPUs (AMD EPYC).", "Together these used 7.7 vCPU-minutes."]}}